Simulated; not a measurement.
{"formula": "La2PN", "space_group": "P2/c", "property": "Bader charges", "method": {"name": "r²SCAN, with Bader's analysis of the density", "program": "our DFT code", "known_error": "In our tests on over 100 crystals, our DFT code's and VASP's mean charges of an element differed by 0.01 e in the median, and by about 0.3 e at most, in perchlorates, where our DFT code's match a calculation with all the electrons."}, "notes": ["A Bader charge is not an oxidation state: in a salt it's usually smaller, and in an alloy it also counts how the atoms share the space.", "Our own script averages the atoms' charges, and gives any maximum of the density on a bond between two like atoms of a non-metal or metalloid to those atoms."], "structure": {"cell": {"a": 5.98, "b": 5.947, "c": 12.394, "beta": 116.85}, "sites": [["La", "4g", 0.0976, 0.2243, 0.1046], ["La", "4g", 0.3191, 0.2343, 0.8548], ["P", "4g", 0.3831, 0.2648, 0.3752], ["N", "4g", 0.0502, 0.1707, 0.6233]], "relaxed_in": "r²SCAN", "starting_structure": "a calculated one from the Alexandria database"}, "values": {"mean_charges_e": {"La": 1.74, "P": -1.74, "N": -1.74}, "mean_basin_volumes_Å3": {"La": 22.8, "P": 32.8, "N": 19.8}}, "ground_state": {"method": "r²SCAN", "program": "our DFT code", "energy_above_hull_meV_per_atom": 100, "magnetic_order": "none"}, "notes_on_the_results": {"notes": ["The remaining notes are on the crystal's structure and ground state.", "At its size, the gap in r²SCAN is typically 20 to 40% too narrow, by our tests, and can be under half the real one."]}, "run_times": {"this_property": ["Our DFT code, r²SCAN single point with Bader charges (16 atoms, 100 k-points): 11 s on 16 vCPUs (AMD EPYC)."]}}